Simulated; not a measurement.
{"formula": "Ca2HfO4", "space_group": "Pbam", "property": "surface energy and band edges", "of": {"face": "(1 1 0)", "termination": "Ca, with O at 0.27 Å beneath it as cut"}, "method": {"name": "r²SCAN on a slab, with HSE06 for the band edges that are marked so", "program": "dft", "known_error": "In our tests on ten faces, ionisation energies were on average 0.4 eV off in HSE06 and 0.8 in r²SCAN, and up to 1.1 and 1.7 too low (MgO), and seven faces' affinities 0.3 and 0.4 eV off on average, and up to 0.9 and 1.2; the surface energy is untested."}, "notes": ["The band edges are the crystal's own, and leave out the face's states in the gap.", "The cut breaks 21.5 Ca–O (2.35 to 2.51 Å) bonds per nm², for the two new faces together.", "The slab is bare and stoichiometric. A learned potential (PET-OMat) chose its cut and starting positions, from which r²SCAN relaxed it, with its middle held. A reconstruction may have been missed.", "The values leave out spin–orbit coupling.", "The remaining notes are on the crystal's structure and ground state.", "The gap in r²SCAN is typically 20 to 30% too narrow, by our tests."], "caution": "The crystal's structure or ground state is in some doubt; see the notes after the results.", "structure": {"cell": {"a": 5.709, "b": 9.847, "c": 3.263}, "sites": [["Ca", "4g", 0.0668, 0.3195, 0], ["Hf", "2b", 0, 0, 0.5], ["O", "4g", 0.2278, 0.0444, 0], ["O", "4h", 0.1378, 0.8065, 0.5]], "relaxed_in": "r²SCAN", "starting_structure": "a calculated one from the Materials Project", "slab": {"atoms": 70, "thickness_A": 24.7, "surface_cell": {"a": 3.26, "b": 11.38, "gamma": 90.0}}}, "values": {"surface_energy_J_per_m2": 1.39, "ionisation_energy_eV": 4.41, "electron_affinity_eV": 0.04, "ionisation_energy_hse06_eV": 5.1, "electron_affinity_hse06_eV": -0.37, "gap_at_face_eV": 2.67, "filled_surface_states_above_valence_top_eV": 0.13, "empty_surface_states_below_conduction_bottom_eV": 1.56, "tensile_surface_stress_averaged_over_directions_N_per_m": -0.4, "outer_atoms_move_out_from_slab_middle_A": {"Ca": -0.28}}, "ground_state": {"method": "r²SCAN", "program": "dft", "energy_above_hull_meV_per_atom": 3, "magnetic_order": "none"}, "notes_on_the_results": {"notes": ["The remaining notes are on the crystal's structure and ground state.", "Learned potentials relaxed some other structures of this formula and put them higher, and DFT didn't calculate them, so one may still be lower."]}, "run_times": {"this_property": ["The learned potential PET-OMat, first guess at the structure, which DFT may not use (14 atoms): 9 s on 4 vCPUs (Intel Xeon).", "The learned potential PET-OMat, screening and relaxations of candidate slabs, 3 runs (at most 128 atoms): from 48 s (1 face) to 6.4 min (13 faces) on 16 vCPUs, summing to 8.9 min.", "r²SCAN relaxation in a fixed cell (56 atoms, 6 k-points, cell with vacuum, 5 steps): 59 s on 4 vCPUs (AMD EPYC 9R45).", "r²SCAN relaxation in a fixed cell, 5 runs (cell with vacuum): from 14 s (28 atoms, 15 k-points, 5 steps) to 77 s (84 atoms, 6 k-points, 6 steps) on 16 vCPUs (AMD EPYC), summing to 3.2 min.", "r²SCAN single point, 7 runs: from 8 s (14 atoms, 84 k-points) to 71 s (56 atoms, 8 k-points, cell with vacuum) on 4 vCPUs, summing to 4.0 min.", "r²SCAN single point, 5 runs (cell with vacuum): from 17 s (42 atoms, 14 k-points) to 42 s (42 atoms, 28 k-points) on 16 vCPUs (AMD EPYC), summing to 2.7 min.", "r²SCAN single point with band energies, 3 runs (cell with vacuum): from 82 s (70 atoms, 14 k-points, bands at 23 k-points) to 92 s (42 atoms, 28 k-points, bands at 37 k-points) on 16 vCPUs (AMD EPYC), summing to 4.4 min.", "r²SCAN single point with band energies, 2 runs (14 atoms, bands at 1 k-point): 10 s (30 k-points) and 12 s (48 k-points) on 4 vCPUs (AMD EPYC).", "HSE06 single point with band energies (14 atoms, 30 k-points, bands at 2 k-points): 13 s on 16 vCPUs (AMD EPYC).", "HSE06 single point, 3 runs (cell with vacuum): from 3.3 min (28 atoms, 12 k-points) to 72 min (56 atoms, 4 k-points) on 16 vCPUs (AMD EPYC), summing to 1.7 h.", "Together these used 32 vCPU-hours.", "These runs were for 3 cuts of its faces together."]}}